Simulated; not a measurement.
{"formula": "NbS2BrCl", "space_group": "P-1", "property": "spin–orbit splittings at the band edges", "method": {"name": "r²SCAN with spin–orbit coupling", "program": "dft", "known_error": "In our tests on 11 semiconductors with no atom heavier than tellurium, r²SCAN's split-off energies were typically 5% under the measured ones (in Carrier and Wei, arXiv:cond-mat/0403409), while its gaps are usually too narrow, and its spin splittings have had only one test against measurement (Sakano et al., arXiv:1205.3005)."}, "notes": ["The bands, and so the gap, were made self-consistent with spin–orbit coupling, with no atom moved.", "The crystal has an inversion, which with time reversal keeps every level twofold, so no band's spins are split.", "Coordinates of k are in the reciprocal axes of the conventional cell.", "The remaining notes are on the crystal's structure and ground state.", "The gap in r²SCAN+rVV10 is typically 20 to 30% too narrow, by our tests."], "structure": {"cell": {"a": 6.403, "b": 6.444, "c": 7.22, "alpha": 64.83, "beta": 87.6, "gamma": 61.17}, "sites": [["Nb", "2i", 0.2454, 0.1228, -0.0007], ["S", "2i", 0.4245, 0.1594, 0.6818], ["S", "2i", 0.4685, 0.7967, 0.8636], ["Br", "2i", 0.0337, 0.663, 0.7564], ["Cl", "2i", 0.1413, 0.7639, 0.2222]], "relaxed_in": "r²SCAN+rVV10", "starting_structure": "a calculated one, made by putting other elements into a structure from the Materials Project or the Crystallography Open Database and relaxing it with the learned potential PET-OMat"}, "values": {"r²SCAN_gap_without_the_coupling_eV": 1.7, "r²SCAN_gap_with_the_coupling_eV": 1.69, "valence_top_at": "near k = (−0.33, 0.08, 0.5)", "conduction_bottom_at": "zone-boundary point k = (0.5, 0, −0.5)", "valence_spin_splitting_meV": 0, "valence_spin_splitting_coefficient_α_eV_Å": 0, "conduction_spin_splitting_meV": 0, "conduction_spin_splitting_coefficient_α_eV_Å": 0}, "ground_state": {"method": "r²SCAN+rVV10", "program": "dft", "energy_above_hull_meV_per_atom": 1, "magnetic_order": "none"}, "notes_on_the_results": {"notes": ["Without the coupling, neither edge is a threefold level that lies clear of the other bands, so no split-off energy is given."]}, "run_times": {"this_property": ["r²SCAN single point (10 atoms, 48 k-points): 14 s on 4 vCPUs (Intel Xeon 6975P-C).", "r²SCAN single point (10 atoms, 180 k-points): 5 s on 16 vCPUs (AMD EPYC).", "r²SCAN single point with band energies (10 atoms, 48 k-points, bands at 198 k-points): 40 s on 4 vCPUs (Intel Xeon Platinum 8488C).", "r²SCAN single point with band energies (10 atoms, 48 k-points, bands at 38 k-points): 3 s on one H100 GPU.", "r²SCAN+SOC single point with band energies (10 atoms, 48 k-points, with a search for the band edges over many further k-points): 14 s on 16 vCPUs (Intel Xeon).", "Together these used 8.7 vCPU-minutes and 3 s of an H100."]}}